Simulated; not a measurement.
{"formula": "Y3VO7", "space_group": "C222_1", "property": "surface energy and band edges", "of": {"face": "(0 1 1)", "termination": "O, with O at 0.12 Å, O at 0.29 Å and 3 O at 0.48 Å beneath it as cut"}, "method": {"name": "r²SCAN on a slab, with HSE06 for the band edges that are marked so", "program": "dft", "known_error": "In our tests on ten faces, ionisation energies were on average 0.4 eV off in HSE06 and 0.8 in r²SCAN, and up to 1.1 and 1.7 too low (MgO), and seven faces' affinities 0.3 and 0.4 eV off on average, and up to 0.9 and 1.2; the surface energy is untested."}, "notes": ["The band edges are the crystal's own, and leave out the face's states in the gap.", "The cut breaks 12.8 Y–O (2.26 to 2.38 Å) and 2.1 V–O (1.91 Å) bonds per nm², for the two new faces together.", "The slab is bare and stoichiometric. A learned potential (PET-OMat) chose its cut and starting positions, from which r²SCAN relaxed it, with its middle held. A reconstruction may have been missed.", "The remaining notes are on the crystal's structure and ground state.", "The gap in r²SCAN is typically 20 to 30% too narrow, by our tests."], "caution": "Some of these results are doubtful; see the notes after them.", "values": {"surface_energy_J_per_m2": 0.81, "ionisation_energy_eV": 6.41, "electron_affinity_eV": 4.57, "ionisation_energy_hse06_eV": 7.14, "electron_affinity_hse06_eV": 4.2, "gap_at_face_eV": 1.68, "filled_surface_states_above_valence_top_eV": 0.16, "tensile_surface_stress_averaged_over_directions_N_per_m": 1.7, "outer_atoms_move_out_from_slab_middle_A": {"O": 0.06}}, "structure": {"cell": {"a": 7.475, "b": 10.297, "c": 7.247}, "sites": [["Y", "4a", 0.05, 0, 0], ["Y", "8c", 0.2308, 0.2721, 0.7623], ["V", "4a", 0.5089, 0, 0], ["O", "4b", 0, 0.1292, 0.25], ["O", "4b", 0, 0.5578, 0.25], ["O", "4b", 0, 0.8596, 0.25], ["O", "8c", 0.164, 0.3763, 0.0478], ["O", "8c", 0.1975, 0.3767, 0.4792]], "relaxed_in": "r²SCAN", "starting_structure": "a guess, made by putting other elements into another crystal's structure, and relaxing or resizing it with learned potentials", "slab": {"atoms": 132, "thickness_A": 17.8, "surface_cell": {"a": 7.47, "b": 12.59, "gamma": 90.0}}}, "ground_state": {"method": "r²SCAN", "program": "dft", "energy_above_hull_meV_per_atom": 71, "magnetic_order": "none"}, "notes_on_the_results": {"notes": ["Relaxing moves O atoms by up to 1.0 Å, so the values are of a face that has rearranged, and may no longer end as it was cut.", "The surface energy isn't converged with thickness: a thinner slab gives 0.88 J/m².", "The remaining notes are on the crystal's structure and ground state.", "An estimate puts this formula's other structure higher. It rests on a stored DFT result in the DFT code's r²SCAN+rVV10, shifted by a fit to the scale of the DFT code's r²SCAN. Only the shift depends on a structure that a learned potential relaxed."]}, "run_times": {"this_property": ["The learned potential PET-OMat, first guess at the structure, which DFT may not use (22 atoms): 7 s on 4 vCPUs (Intel Xeon).", "The learned potential PET-OMat, screening and relaxations of candidate slabs, 4 runs: from 2.5 min (at most 200 atoms, 1 face) to 5.7 min (at most 128 atoms, 13 faces) on 16 vCPUs, summing to 14 min.", "r²SCAN relaxation in a fixed cell, 6 runs (cell with vacuum): from 36 s (44 atoms, 9 k-points, 8 steps) to 1.9 min (132 atoms, 6 k-points, 9 steps) on 16 vCPUs (AMD EPYC), summing to 6.2 min.", "r²SCAN single point, 9 runs (cell with vacuum): from 17 s (88 atoms, 2 k-points) to 67 s (132 atoms, 6 k-points) on 16 vCPUs (AMD EPYC), summing to 5.5 min.", "r²SCAN single point, 5 runs: from 14 s (22 atoms, 48 k-points) to 29 s (44 atoms, 4 k-points, cell with vacuum) on 4 vCPUs (AMD EPYC), summing to 1.9 min.", "r²SCAN single point with band energies, 3 runs (cell with vacuum): from 67 s (66 atoms, 12 k-points, bands at 20 k-points) to 2.6 min (132 atoms, 6 k-points, bands at 14 k-points) on 16 vCPUs (AMD EPYC), summing to 4.9 min.", "r²SCAN single point with band energies, 2 runs (22 atoms, bands at 1 k-point): 14 s (36 k-points) and 15 s (48 k-points) on 4 vCPUs (AMD EPYC).", "HSE06 single point with band energies (22 atoms, 48 k-points, bands at 1 k-point): 33 s on 16 vCPUs (AMD EPYC).", "HSE06 single point, 3 runs (cell with vacuum): from 35 s (44 atoms, 4 k-points) to 91 s (88 atoms, 2 k-points) on 16 vCPUs (AMD EPYC), summing to 2.7 min.", "Together these used 9.2 vCPU-hours.", "These runs were for 3 cuts of its faces together."]}}